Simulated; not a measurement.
{"formula": "La2Pd5", "space_group": "Cccm", "property": "relaxed structure and formation energy", "method": {"name": "r²SCAN", "program": "dft", "known_error": "On alloys and other crystals with few anions or none in our tests, it missed measured formation enthalpies by 0.05 eV per atom and volumes by 1.5% on average. Its competing phases and elements may have used any of our builds. Put on one zero, their energies agreed within 0.13 meV per atom in nine of ten, but about one magnetic run in fifty ended in another state."}, "notes": ["A learned potential took the relaxation's first steps, and DFT finished it. No distortion of lower symmetry was looked for, except any that an order of spins or orbitals brings, so the crystal may be unstable against one.", "The hull is built from a list of measured and predicted phases of these elements, in the same method. Most of those were relaxed by a learned potential and then loosely by DFT, which in a few left the potential's cell as it was.", "In our tests the cohesive energies of 22 transition metals missed by 0.4 eV per atom on average, and a compound carries its elements' errors in proportion.", "The states at the Fermi level are averaged over about 0.1 eV.", "A label such as Pd1 counts that element's sites, in the structure's order.", "Our list of phases has no other structure of this formula, so none was compared."], "structure": {"cell": {"a": 7.532, "b": 12.676, "c": 5.877}, "sites": [["La", "8l", 0.2051, 0.3968, 0], ["Pd", "4a", 0, 0, 0.25], ["Pd", "8h", 0, 0.2336, 0.25], ["Pd", "8l", 0.2344, 0.633, 0]], "relaxed_in": "r²SCAN", "before_relaxation": {"source": "a calculated one from the Alexandria database", "space_group": "Cccm", "cell": {"a": 7.481, "b": 12.832, "c": 5.952}, "sites": [["La", "8l", 0.2035, 0.3967, 0], ["Pd", "4a", 0, 0, 0.25], ["Pd", "8h", 0, 0.2333, 0.25], ["Pd", "8l", 0.2331, 0.6317, 0]]}}, "values": {"formation_energy_eV_per_atom": -0.76, "energy_above_hull_meV_per_atom": 77, "cohesive_energy_eV_per_atom": 4.81, "band_gap_eV": 0.0, "states_at_fermi_level_per_eV_per_atom": 0.31, "unenhanced_sommerfeld_coefficient_mJ_per_K2_per_mol_of_atoms": 0.73, "density_g_per_cm3": 9.59, "volume_Å3_per_atom": 20.04, "magnetic_order": "none", "dimensions_of_bonding": 3, "is_polar": false, "nearest_neighbours_Å": {"Pd–Pd": 2.79, "La–Pd": 2.97}, "neighbours": {"La": "10 Pd at 2.97 to 3.33 Å and 4 La (1 at 3.78, 2 at 3.94 and 1 at 4.05 Å)", "Pd1": "8 Pd (2 at 2.94, 2 at 2.96 and 4 at 3.00 Å) and 4 La at 2.97 Å [cuboctahedron]", "Pd2": "7 Pd at 2.79 to 2.96 Å and 4 La (2 at 2.97 and 2 at 3.13 Å)", "Pd3": "7 Pd at 2.79 to 3.00 Å and 4 La (2 at 2.97, 1 at 3.00 and 1 at 3.33 Å)"}, "lowest_mixture_of_other_formulas": [{"formula": "LaPd3", "space_group": "Pm-3m", "share_of_atoms": 0.714, "formation_energy_eV_per_atom": -0.82, "structure_is_from": "the Materials Project"}, {"formula": "La3Pd5", "space_group": "Fdd2", "share_of_atoms": 0.286, "formation_energy_eV_per_atom": -0.879, "structure_is_by_analogy": true}], "energy_above_that_mixture_meV_per_atom": 77}, "notes_on_the_results": {"notes": ["The formation energy is relative to double hcp La and fcc Pd (ferromagnetic in r²SCAN, unlike the real metal; the moments lower that metal by about 10 meV per Pd atom).", "No lower state came from starting with parallel spins."]}, "run_times": {"relaxation_and_ground_state": ["The learned potential PET-MAD, first guess at the structure, which DFT may not use (14 atoms): 15 s on 4 vCPUs (AMD EPYC).", "r²SCAN single point, 4 runs (14 atoms): from 17 s (120 k-points, light settings) to 46 s (120 k-points, spin-polarised, light settings) on 4 vCPUs (Intel Xeon), summing to 2.1 min.", "r²SCAN single point (14 atoms, 336 k-points): 17 s on 16 vCPUs (Intel Xeon).", "r²SCAN relaxation (14 atoms, 175 k-points, 5 steps): 19 s on 16 vCPUs (Intel Xeon).", "r²SCAN single point with band energies (14 atoms, 160 k-points, bands at 151 k-points): 18 s on 16 vCPUs (AMD EPYC).", "Together these used 24 vCPU-minutes."]}}